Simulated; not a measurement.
{"formula": "Pb3CdSe4", "space_group": "R-3m", "property": "spin–orbit splittings at the band edges", "method": {"name": "r²SCAN with spin–orbit coupling", "program": "dft", "known_error": "In our tests on 11 semiconductors with no atom heavier than tellurium, r²SCAN's split-off energies were typically 5% under the measured ones (in Carrier and Wei, arXiv:cond-mat/0403409), while its gaps are usually too narrow, and its spin splittings have had only one test against measurement (Sakano et al., arXiv:1205.3005)."}, "notes": ["The bands, and so the gap, were made self-consistent with spin–orbit coupling, with no atom moved.", "The crystal has an inversion, which with time reversal keeps every level twofold, so no band's spins are split.", "Coordinates of k are in the reciprocal axes of the conventional cell.", "The remaining notes are on the crystal's structure and ground state.", "The ground state's two gaps alone don't show whether spin–orbit coupling has inverted the bands.", "Without spin–orbit coupling, the gap in r²SCAN+rVV10 of a compound of Pb, Bi or Po can be far wider than the real one, as it is in PbTe and Bi₂Te₃.", "With spin–orbit coupling a gap in r²SCAN+rVV10 is usually too narrow, unless the bands are inverted, so it needn't be nearer the real one than the gap without."], "caution": "Some of these results are doubtful; see the notes after them.", "values": {"r²SCAN_gap_without_the_coupling_eV": 0.77, "r²SCAN_gap_with_the_coupling_eV": 0.35, "valence_top_at": "zone-boundary point k = (0, 0, 1.5)", "conduction_bottom_at": "zone-boundary point k = (0, 0, 1.5)", "valence_spin_splitting_meV": 0, "valence_spin_splitting_coefficient_α_eV_Å": 0, "conduction_spin_splitting_meV": 0, "conduction_spin_splitting_coefficient_α_eV_Å": 0}, "structure": {"cell": {"a": 4.254, "c": 41.699}, "sites": [["Pb", "3a", 0, 0, 0], ["Pb", "6c", 0, 0, 0.2466], ["Cd", "3b", 0, 0, 0.5], ["Se", "6c", 0, 0, 0.1307], ["Se", "6c", 0, 0, 0.3768]], "relaxed_in": "r²SCAN+rVV10", "starting_structure": "a calculated one from the Materials Project"}, "ground_state": {"method": "r²SCAN+rVV10", "program": "dft", "energy_above_hull_meV_per_atom": 24, "magnetic_order": "none"}, "notes_on_the_results": {"notes": ["In so narrow a gap the coupling may have inverted the bands, which this calculation doesn't check.", "Without the coupling, neither edge is a threefold level that lies clear of the other bands, so no split-off energy is given."]}, "run_times": {"this_property": ["r²SCAN single point, 2 runs (8 atoms): 4 s (49 k-points) and 6 s (196 k-points) on 4 vCPUs (Intel Xeon 6975P-C).", "r²SCAN single point with band energies, 2 runs (8 atoms, 49 k-points): 6 s (bands at 42 k-points) and 7 s (bands at 24 k-points) on 4 vCPUs.", "r²SCAN+SOC single point with band energies (8 atoms, 49 k-points, with a search for the band edges over many further k-points): 12 s on 16 vCPUs (Intel Xeon).", "Together these used 4.7 vCPU-minutes."]}}